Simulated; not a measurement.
{"formula": "PbCe2Br8", "space_group": "C2/m", "property": "band gap", "method": {"name": "HSE06, without phonons or spin–orbit coupling", "program": "dft", "known_error": "We have no test on such magnets, and in our tests on 44 magnetic insulators of 3d metals HSE06 missed the measured gap by 0.7 eV on average."}, "notes": ["Whether the gap is direct is judged in the zone of the magnetic cell, which is twice as large as the crystal's primitive cell and folds its bands.", "Spin–orbit coupling, which is left out, splits a partly filled f shell, and may change this gap markedly.", "The remaining notes are on the crystal's structure and ground state.", "r²SCAN leaves the 4f electron of trivalent Ce at the Fermi level, which can make an insulator a metal. A partly filled 4f shell has several states in r²SCAN, and a calculation can end in one that is up to 0.1 eV per atom above the lowest.", "r²SCAN+rVV10 can choose the wrong magnetic order, or give one to a crystal that really has none."], "caution": "The crystal's structure or ground state is in some doubt; see the notes after the results.", "values": {"band_gap_eV": 3.63, "gap_type": "indirect", "least_direct_gap_eV": 3.79, "band_gap_with_spin_orbit_eV": null}, "structure": {"cell": {"a": 21.69, "b": 4.237, "c": 7.74, "beta": 90.38}, "sites": [["Pb", "2a", 0, 0, 0], ["Ce", "4i", 0.3388, 0, 0.6675], ["Br", "4i", 0.1097, 0, 0.548], ["Br", "4i", 0.1405, 0, 0.044], ["Br", "4i", 0.2638, 0, 0.3144], ["Br", "4i", 0.4804, 0, 0.7331]], "relaxed_in": "r²SCAN+rVV10", "starting_structure": "a calculated one from the Alexandria database"}, "ground_state": {"method": "r²SCAN+rVV10", "program": "dft", "energy_above_hull_meV_per_atom": 39, "band_gap_eV": 1.05, "band_gap_with_spin_orbit_eV": 0.97, "magnetic_order": "antiferromagnetic", "kind_of_order_is_decided_in_this_method": false}, "notes_on_the_results": {"notes": ["HSE06 with spin–orbit coupling isn't set up here for magnets. The change that the coupling makes in r²SCAN+rVV10 would leave a gap of 3.55 eV, but what it does to this partly filled shell there needn't hold in HSE06.", "The remaining notes are on the crystal's structure and ground state.", "The magnetic order is undecided, since the states that were compared may fill their orbitals differently.", "In its magnetic order, a distortion shifts atoms by up to 0.01 Å, which is averaged out in the structure that is given."]}, "run_times": {"this_property": ["HSE06 single point with band energies (22 atoms, 12 k-points, bands at 7 k-points, spin-polarised): 25 min on 32 vCPUs (Intel Xeon)."]}}